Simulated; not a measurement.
{"film": "amorphous In–Ga–Zn oxide (In:Ga:Zn = 3:1:2)", "defect": "one F in place of an O", "series": "F atoms in place of O in amorphous In–Ga–Zn oxide (In:Ga:Zn = 3:1:2), from site to site", "method": "Plane-wave PAW DFT in our DFT code, at the one k-point (¼, ¼, ¼) and at the film's own fixed lattice. r²SCAN found the structures, with the middle of a smooth cutoff at 330 eV in the searches and then at 540 eV. HSE06, DD-PBE0 and HISS are single points at those structures, at 510 eV. DD-PBE0 has 1/ε∞ = 0.26 of exact exchange, by the film's calculated ε∞, and HISS is a double range-separated hybrid. An even number of electrons was relaxed without spin, and then tested for a lower magnetic state in r²SCAN, but not in the hybrids. \"HSE06, relaxed\" is no single point, but has each structure converged again in HSE06. At each charge DFT relaxed starting structures about the site. Where a first round of those gave a form of the wanted sort, with an even number of electrons, a learned potential proposed more. The lowest form of that sort was taken, which needn't be the lowest in the cell. Where hops were searched, it then settled, step by step, into any lower minimum that it reaches with its charge kept, either over less than 0.2 eV or, if that minimum is no hop away, by a way no higher than its lowest hop. The film wasn't annealed about it. At +1 it's the ion F⁻ at the chosen O's site, or within 2.5 Å of it. At −1, r²SCAN searched for a form that traps two further electrons on metals, of which one lies within 4.2 Å of that site or of the ion. Where there is none, or the level (+1/−1) lies over the conduction edge, it's a shallow donor as far as this search shows, and any such trap is at most metastable. Its starts had the ion at or beside its site, so that form and level are for an ion that has had no time to diffuse away. Parting into a neutral vacancy and a distant ion is often lower, and is estimated apart, where both were calculated. That adds the vacancy's formation energy to that of the added ion that is its cell's lowest in r²SCAN, with no interaction or barrier. Charge 0 wasn't searched, since all three traps of one electron that we tested gave it to the band in a larger cell. A formation energy has the Fermi level at the same method's conduction edge, counts F from ½F₂ and O from ½O₂ at rest, and has Kumagai and Oba's correction for a charge's images. A level (q/q′) is the Fermi level at which those charges' lowest forms tie. Unless they say otherwise, levels are counted from the same method's conduction edge in the perfect cell, with its atoms at rest, so a positive one is in the band. The valence edge is that cell's highest filled level, and a level under it means that the holes would rather be in the band. Two charges' forms may lie at different places, and what is calculated from both then includes the energy of that move. The edges are from a 2×2×2 mesh through Γ. Electrons that spread over more than a quarter of the atoms are the band's, and give no value. Atoms' charges and spins, lengths and harmonic wavenumbers are r²SCAN's, the last with all but the defect's own atoms held. A free energy adds the ideal gases, those atoms' modes and an O₂'s spin states, less the chosen O's three modes for each O of the film that those atoms include or replace, and no other change in the film's vibrations or edges. To see whether the glass itself had relaxed, each of r²SCAN's forms was undone and relaxed, which can miss a gain. A form one hop away wasn't, and may include one. It's the end of a hop that was recorded, and others may end lower. In, Ga and Zn count as bonded to O, F or N within 2.65, 2.35 and 2.5 Å, and to Cl within 0.35 more. Two anions are bonded within 2.1 Å, or 2.3 with Cl. A metal's count of O leaves out an added O₂. Its bond to O is broken or made if it passes that length by 0.15 Å on both sides. Coordinates are in Å from the middle of the defect's anions, or from the O that has most of a lone hole, as are a form's distances to the chosen site and to other forms. The film's change leaves out any atom that is added or taken out, with its bonds.", "film's_making": "The film is modelled by 7 cubic, periodic and stoichiometric cells of 168 atoms, with no surface and no hydrogen of their own. A learned potential cooled each from a melt, at 10 K/ps from 1,900 to 700 K, at no pressure. 1 more of this film's cells was dropped for beginning to crystallise. r²SCAN relaxed the cells to zero pressure, though a cube keeps a shear stress of about 1 GPa, and aged them: it put a vacancy (neutral, and +2) or a proton at each O, or a hydride beside each metal atom, relaxed, undid that and relaxed again, and kept any form that was over 0.04 eV lower with no O–O or metal–metal bond. A wider search can still find lower ones. A sputtered or ALD film isn't made so, and its structure may differ.", "known_errors": "At 30 sites of ten such defects in three compositions, r²SCAN's search was repeated with up to twice the starts and other random shakes. Of their 55 forms, 51 kept their energy within 0.05 eV. The other four differed by 0.3 to 0.5 eV (20 to 35% of r²SCAN's mean gap), two each way, so a search can miss a lower form. The two that fell were among the five traps beside F or Cl, so the level (+1/−1) may well be too high, there by 0.15 eV. In cells four times as large, relaxed again in r²SCAN at the lower cutoff and with no new search, 55 formation energies moved by 0.13 eV, and 39 levels by 0.12 (root mean squares; both about 9% of that gap). Those of charged added O, of two holes and of two trapped electrons moved by up to 0.5. At the same structures, 16 r²SCAN levels differed in VASP by 0.04 eV, and 47 formation energies by 0.08 (root mean squares; 3 and 6% of that gap). From each method's conduction edge, 27 two-electron levels of added O, and of N, F or Cl in an O's place, lay on average 0.60 eV higher in r²SCAN than in the RPA with G₀W₀'s edge, and 0.42 higher in HSE06 (20 and 14% of G₀W₀'s gap). DD-PBE0's and HISS's differed from the RPA's by 2 and 4% of it (root mean squares).", "lab_check": "No energy or level of this defect in an amorphous film was compared with a measurement, so those and their trends with composition are unchecked. In crystals, the enthalpies of making ZnF₂ and GaF₃ from their metals' oxides and F₂, with O₂ given off, were compared with measured ones, at 298 K and with r²SCAN's harmonic modes. HSE06's were 2.5% off (0.05 eV for each F; a root mean square), within our bar of 0.2 eV, r²SCAN's and DD-PBE0's 3%, and HISS's 6%. In crystalline In₂O₃ and ZnO, r²SCAN's search found no form that traps further electrons. That agrees with measured films of In₂O₃ and (Mg,Zn)O, in which F is a shallow donor, though most of their F gives no carrier. HSE06's gap of amorphous InGaZnO₄ is 21% under measured ones, and DD-PBE0's and HISS's are 8 to 9% over.", "cell": {"atoms": "In36 Ga12 Zn24 O96", "side_Å": 12.86, "film's_density_g/cm³": 6.19}, "site": "cell 6, site 90 (In3), an O that was chosen at random, apart from its cell's others", "that_O_in_the_perfect_film": {"its_metals_(and_how_many_O_each_has)": "In at 2.09 Å (5 O), In at 2.10 Å (5 O), In at 2.15 Å (5 O)", "Bader_charge_e": -1.26, "electron's_potential_energy_over_the_mean_at_O_eV": 0.07, "atoms_within_3.5_Å_of_it_xyz": "O 0.00 0.00 0.00; In 0.16 2.01 0.52; In 1.64 -1.23 -0.41; In -1.60 0.37 -1.39; O -2.28 -1.58 -0.76; O -1.79 2.26 -0.60; O 1.17 2.40 -1.30; O 3.22 0.18 -0.24; O -0.50 0.62 -3.21; O 2.18 -0.78 -2.49; O 0.82 -3.06 -1.27; Zn 1.62 1.17 -2.86"}, "cell's_gap_eV": {"r²SCAN": 1.11, "HSE06": 2.2, "DD-PBE0": 2.98, "HISS": 3.09, "HSE06, relaxed": 2.25}, "calculated_static_permittivity_in_the_correction": 13.9, "charges": [{"charge": "+1", "starting_structures": "26", "it_is": "a fluoride ion", "its_anions": [{"atom": "F", "its_metals_(and_how_many_O_each_has)": "In at 2.22 Å (4 O), In at 2.22 Å (4 O), In at 2.40 Å (4 O)", "Bader_charge_e": -0.79}], "from_the_chosen_site_Å": 0.19, "film's_change": {"furthest_move": "In by 0.30 Å"}, "atoms_within_3.5_Å_xyz": "F 0.00 0.00 0.00; In 1.71 -1.32 -0.49; In -0.04 2.15 0.55; In -1.86 0.43 -1.46; O -2.33 -1.46 -0.64; O 0.96 2.41 -1.28; O -1.94 2.16 -0.41; O 3.05 0.23 -0.25; O -0.68 0.66 -3.18; O 2.02 -0.76 -2.54; O 0.67 -3.02 -1.28; O 1.71 2.41 1.75; Zn 1.45 1.21 -2.88", "its_own_atoms'_wavenumbers_cm⁻¹": [329, 259, 169], "formation_energy_eV": {"r²SCAN": -1.22, "HSE06": -1.02, "DD-PBE0": -0.69, "HISS": -0.67, "HSE06, relaxed": -0.99}, "of_which_the_images'_correction_in_r²SCAN_eV": 0.11, "to_add_for_a_free_energy_eV": {"against": "1 bar of F₂ and 0.2 bar of O₂", "100 °C": -0.07, "250 °C": -0.1, "400 °C": -0.13}}, {"charge": "−1", "starting_structures": "40, of which 25 shared their charge with a band, or had no bond to hold it", "it_is": "a fluoride ion, with two electrons trapped near it", "its_anions": [{"atom": "F", "its_metals_(and_how_many_O_each_has)": "In at 2.13 Å (4 O), In at 2.25 Å (4 O), In at 2.45 Å (3 O)", "Bader_charge_e": -0.82}], "trapped_electrons": {"of_the_highest_filled_level": "In with 3 O has 27% (and gains 0.66 e)"}, "from_the_chosen_site_Å": 0.54, "film's_change": {"furthest_move": "O by 1.89 Å", "move_over_0.5_Å": "2 O and 1 In", "bonds_broken": "1 In–O", "bonds_made": "2 In–O"}, "atoms_within_3.5_Å_xyz": "F 0.00 0.00 0.00; In 1.84 -1.06 -0.14; In -1.81 0.75 -1.12; In -0.04 2.26 0.96; O -2.37 -1.20 -0.38; O 1.04 2.67 -0.87; O 0.79 -2.76 -0.94; O -0.59 0.96 -2.82; Zn -1.18 -2.69 -0.93; O 2.15 -0.50 -2.17; Zn 1.50 1.45 -2.43; O -1.92 2.56 -0.19; O 3.19 0.50 0.11", "its_own_atoms'_wavenumbers_cm⁻¹": [368, 193, 146], "trapped_electrons'_Kohn–Sham_level_from_the_conduction_edge_eV": {"r²SCAN": 0.43, "HSE06": 0.21, "DD-PBE0": -0.4, "HISS": 0.08, "HSE06, relaxed": -0.2}, "formation_energy_eV": {"r²SCAN": 0.29, "HSE06": 0.25, "DD-PBE0": -0.02, "HISS": 0.15, "HSE06, relaxed": 0.16}, "of_which_the_images'_correction_in_r²SCAN_eV": 0.05, "to_add_for_a_free_energy_eV": {"against": "1 bar of F₂ and 0.2 bar of O₂", "100 °C": -0.08}}], "between_the_charges'_forms_in_r²SCAN_Å": {"+1 and −1": 0.5}, "levels_from_the_conduction_edge_eV": {"(+1/−1)": {"r²SCAN": 0.75, "HSE06": 0.64, "DD-PBE0": 0.33, "HISS": 0.41, "HSE06, relaxed": 0.57}}, "stablest_of_these_charges_at_the_conduction_edge,_before_any_hop": {"r²SCAN": "+1", "HSE06": "+1", "DD-PBE0": "+1", "HISS": "+1", "HSE06, relaxed": "+1"}, "those_methods_agree_on_it": true, "formation_energy_of_this_site's_bare_vacancy,_before_any_settling_elsewhere,_by_charge_eV": {"+2": {"r²SCAN": 2.67, "HSE06": 2.66, "DD-PBE0": 3.34, "HISS": 3.55, "HSE06, relaxed": 2.7}, "0": {"r²SCAN": 3.63, "HSE06": 3.45, "DD-PBE0": 3.49, "HISS": 3.88, "HSE06, relaxed": 3.45}}, "energy_of_filling_it_from_½F₂,_with_electrons_at_the_conduction_edge_eV": {"from charge 0 to +1": {"r²SCAN": -4.84, "HSE06": -4.47, "DD-PBE0": -4.18, "HISS": -4.55, "HSE06, relaxed": -4.44}, "from charge +2 to +1": {"r²SCAN": -3.88, "HSE06": -3.68, "DD-PBE0": -4.03, "HISS": -4.22, "HSE06, relaxed": -3.69}}, "if_it_parts_into_that_vacancy_and_a_distant_ion": {"added_ions_compared_in_this_cell": 2, "formation_energy_of_the_lowest_at_−1_eV": {"r²SCAN": -2.96, "HSE06": -2.9, "DD-PBE0": -3.27, "HISS": -3.55, "HSE06, relaxed": -2.94}, "its_sum_with_the_neutral_vacancy's_eV": {"r²SCAN": 0.67, "HSE06": 0.55, "DD-PBE0": 0.22, "HISS": 0.33, "HSE06, relaxed": 0.51}, "that_sum_over_the_searched_form_at_−1_eV": {"r²SCAN": 0.38, "HSE06": 0.29, "DD-PBE0": 0.24, "HISS": 0.18, "HSE06, relaxed": 0.35}, "level_(+1/−1)_with_that_sum,_from_the_conduction_edge_eV": {"r²SCAN": 0.94, "HSE06": 0.78, "DD-PBE0": 0.45, "HISS": 0.5, "HSE06, relaxed": 0.75}}, "notes": ["At charge −1, in r²SCAN, HSE06, HISS and relaxed HSE06, the highest filled level lies over the conduction edge or within 0.3 eV of it, so in a larger cell the band may take its electrons.", "At charge −1, the film doesn't go back once the defect is undone, but in r²SCAN stays 0.31 eV over where it began.", "In r²SCAN, HSE06, DD-PBE0, HISS and relaxed HSE06 it's a shallow donor here, unless the ion can leave its site behind, and this form at −1 is at most metastable."], "note_on_the_runs": "A run of rough relaxations has up to four, with the time of all and the steps of the longest.", "run_times": ["rough r²SCAN relaxations of a search, in our DFT code, 28 runs (168 atoms): 65 to 2,554 s each on 4 vCPUs (AMD EPYC, Intel Xeon).", "relaxations with a learned potential, and not DFT (168 atoms): 6 s on one shared H100.", "r²SCAN relaxation and single point, in our DFT code, 4 runs (168 atoms): 220 to 471 s each on 8 vCPUs (AMD EPYC, Intel Xeon).", "single points in HSE06, DD-PBE0, HISS, with the search for lower states, in our DFT code, 2 runs (168 atoms): 45 to 87 s each on one H100.", "HSE06 relaxation and single point, in our DFT code, 2 runs (168 atoms): 23 to 31 s each on one H100.", "r²SCAN force constants by finite differences, in our DFT code, 3 runs (168 atoms): 251 to 335 s each on 8 vCPUs (AMD EPYC, Intel Xeon).", "the molecule F₂ in each method, with its modes, in our DFT code (2 atoms): 148 s on 8 vCPUs (AMD EPYC).", "the molecule O₂ in each method, in our DFT code (2 atoms): 46 s on one H200.", "rough r²SCAN relaxations of a search, in our DFT code (168 atoms): 51 s on 8 vCPUs (AMD EPYC).", "single points in HSE06, DD-PBE0, HISS, with the search for lower states, in our DFT code (168 atoms): 40 s on one H200.", "HSE06 relaxation and single point, in our DFT code (168 atoms): 32 s on one H200.", "single points in r²SCAN, HSE06, DD-PBE0, HISS, with the search for lower states, in our DFT code (168 atoms): 137 s on one H200.", "single points in HSE06, with the search for lower states, in our DFT code (168 atoms): 41 s on one H200."]}